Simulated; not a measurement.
{"formula": "La2Co2AlC", "space_group": "Immm", "property": "magnetic moments under pressure", "method": {"name": "r²SCAN, from cells of slightly less and more volume with the shape and atoms relaxed, at 0 K", "program": "dft", "known_error": "In our tests of r²SCAN on three strongly magnetic metals, the net moment's fall with pressure was within 12% of the measured one in two of them, but three times too small in YFe₂, and in 29 crystals whose d ln m/d ln V was 1 or more, another meta-GGA found no magnetic order in half, and typically differed by a factor of two in the rest."}, "caution": "The crystal's structure or ground state is in some doubt; see the notes after the results.", "values": {"log_moment_slope_with_log_volume": 5.09, "hydrostatic_bulk_modulus_GPa": 84.1}, "structure": {"cell": {"a": 4.216, "b": 6.024, "c": 9.065}, "sites": [["La", "4i", 0, 0, 0.3109], ["Co", "4g", 0, 0.2056, 0], ["Al", "2b", 0, 0.5, 0.5], ["C", "2d", 0.5, 0, 0.5]], "relaxed_in": "r²SCAN", "starting_structure": "a calculated one, made by putting other elements into a structure from the Materials Project or the Crystallography Open Database and relaxing it with the learned potential PET-OMat"}, "ground_state": {"method": "r²SCAN", "program": "dft", "energy_above_hull_meV_per_atom": 0, "magnetic_order": "antiferromagnetic"}, "notes_on_the_results": {"notes": ["With 2% less and more volume (steps of 0.02 in ln V), and the shape and atoms relaxed, in the same magnetic order, the pressure changes by +1.75 and −1.61 GPa, which is a bulk modulus of 84.1 GPa. Each 1% of volume changes a by 0.23%, b by 0.24% and c by 0.53%.", "The integral of the spin density's size, which is 0.34 μB per atom, changes by −10.76% when squeezed and by +9.59% when stretched, so d ln m/d ln V is 5.09.", "The remaining notes are on the crystal's structure and ground state.", "DFT often gives a metal weak moments that the real one lacks, so this one's may not be real."]}, "run_times": {"this_property": ["r²SCAN relaxation in a fixed cell, 7 runs (12 atoms, 384 k-points, spin-polarised): from 29 s (2 steps) to 58 s (4 steps) on 16 vCPUs (AMD EPYC), summing to 5.0 min."]}}